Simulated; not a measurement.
{"formula": "Y2CoPdO6", "space_group": "P2_1/c", "property": "electric field gradients and quadrupole couplings", "method": {"name": "r²SCAN+U (U = 2.3 eV on Co)", "program": "dft", "known_error": "In our tests on 74 crystals, none a known magnet or with a U, 83 quadrupole couplings lay typically 10% from the measured ones, but small ones can be far off, and in four salts with nearly degenerate d orbitals Fe's Mössbauer splittings were mostly 1.6 to 3 times too large."}, "notes": ["The gradients are for atoms at rest. Vzz is the tensor's principal value of largest size. A coupling is the size of eQVzz/h, for the isotope's tabulated quadrupole moment Q (Stone, IAEA, INDC(NDS)-0833, 2021). A site's number counts its element's sites in the structure's order.", "The gradients are those of the magnetic state, whose order, uneven filling of the orbitals or slight distortion can give a site a gradient or an asymmetry that the structure's symmetry forbids. Where it makes a site's atoms differ, the largest is given. An NQR line leaves out the hyperfine field of that order, which would split it.", "The remaining notes are on the crystal's structure and ground state.", "In our tests on oxides, the gap in r²SCAN with a U missed measured ones by 0.5 eV on average, and was about as often too wide as too narrow.", "r²SCAN+U can choose the wrong magnetic order, or give one to a crystal that really has none."], "caution": "The crystal's structure or ground state is in some doubt; see the notes after the results.", "values": {"sites": {"Y": {"Vzz_1e21_V_per_m2": -8.14, "asymmetry": 0.43}, "Co": {"Vzz_1e21_V_per_m2": 9.35, "asymmetry": 0.64, "Vzz_axis": "at 52° to its shortest bond (to O)", "isotope": "59Co", "quadrupole_coupling_size_MHz": 95.0, "highest_NQR_line_MHz": 19.5}, "Pd": {"Vzz_1e21_V_per_m2": null}, "O1": {"Vzz_1e21_V_per_m2": 11.6, "asymmetry": 0.1, "isotope": "17O", "quadrupole_coupling_size_MHz": 7.18, "highest_NQR_line_MHz": 2.15}, "O2": {"Vzz_1e21_V_per_m2": 11.9, "asymmetry": 0.16, "isotope": "17O", "quadrupole_coupling_size_MHz": 7.35, "highest_NQR_line_MHz": 2.19}, "O3": {"Vzz_1e21_V_per_m2": 11.3, "asymmetry": 0.15, "isotope": "17O", "quadrupole_coupling_size_MHz": 6.98, "highest_NQR_line_MHz": 2.08}}}, "structure": {"cell": {"a": 5.271, "b": 5.704, "c": 9.243, "beta": 124.73}, "sites": [["Y", "4e", 0.2263, 0.0761, 0.7499], ["Co", "2a", 0, 0, 0], ["Pd", "2d", 0.5, 0, 0.5], ["O", "4e", 0.1296, 0.1893, 0.4418], ["O", "4e", 0.2563, 0.6976, 0.4392], ["O", "4e", 0.3711, 0.0459, 0.251]], "relaxed_in": "r²SCAN+U (U = 2.3 eV on Co)", "starting_structure": "a calculated one from the Alexandria database"}, "ground_state": {"method": "r²SCAN+U", "program": "dft", "energy_above_hull_meV_per_atom": 21, "magnetic_order": "antiferromagnetic"}, "notes_on_the_results": {"notes": ["In 10²¹ V/m², Vzz comes out as +1.91 (asymmetry 0.75) at Pd. That isn't given as a value, since it's what is left of large parts that cancel, on which our codes have disagreed.", "By Löwdin's projections, Co's d orbitals hold 7.20 electrons, and dxy + dx²−y² − (dxz + dyz)/2 − dz² is +0.39, with z along the axis of Vzz. These counts move charge from anions to cations, so they compare only between sites with like neighbours, and to about 0.03 electron. A positive imbalance makes Vzz more positive, but uneven p orbitals, which aren't counted, often outweigh it.", "The remaining notes are on the crystal's structure and ground state.", "The electrons with a U may settle in several states, and this is the lowest that a search found in this cell."]}, "run_times": {"this_property": ["r²SCAN+U single point with electric field gradients (40 atoms, 96 k-points, spin-polarised): 1.8 min on 16 vCPUs (AMD EPYC).", "r²SCAN+U single point (40 atoms, 96 k-points, spin-polarised): 2.6 min on 16 vCPUs (AMD EPYC).", "Together these used 70 vCPU-minutes."]}}